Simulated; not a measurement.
{"formula": "Cs3Al2Sb3", "space_group": "P2_1/m", "property": "self-trapping of a carrier as a small polaron", "of": {"carrier": "electron"}, "method": {"name": "r²SCAN+rVV10 supercell at one k-point, searched from several distortions in PBEsol, with the carrier's self-interaction avoided by taking its energy from an orbital of the distorted, neutral cell and its forces from a run with a twentieth of it", "program": "VASP 6.6.1, with our DFT code for the permittivities", "known_error": "In 34 cases in oxides and halides, of which only three were free holes, it agreed with measurement on whether a carrier traps itself."}, "notes": ["A starting distortion around a single atom was calculated for Al and Cs, and for no other element.", "Only a few of the crystal's bonds and sites were distorted, so a trap elsewhere isn't ruled out.", "The values leave out spin–orbit coupling.", "The remaining notes are on the crystal's structure and ground state.", "Without spin–orbit coupling, a narrow gap in r²SCAN+rVV10 of a compound of Sb, Te, Hg or Tl can be too wide as well as too narrow."], "values": {"trapping_energy_eV": 0.0}, "structure": {"cell": {"a": 8.562, "b": 6.374, "c": 11.609, "beta": 109.52}, "sites": [["Cs", "2e", 0.0352, 0.25, 0.1455], ["Cs", "2e", 0.3499, 0.25, 0.9416], ["Cs", "2e", 0.9632, 0.25, 0.5973], ["Al", "4f", 0.4886, 0.4992, 0.3476], ["Sb", "2e", 0.3171, 0.25, 0.4629], ["Sb", "2e", 0.6812, 0.25, 0.2682], ["Sb", "2e", 0.718, 0.25, 0.8219]], "relaxed_in": "r²SCAN+rVV10", "starting_structure": "a guess, made by putting other elements into another crystal's structure, and relaxing or resizing it with learned potentials"}, "ground_state": {"method": "r²SCAN+rVV10", "program": "our DFT code", "energy_above_hull_meV_per_atom": 0, "magnetic_order": "none"}, "notes_on_the_results": {"notes": ["The supercell has 48 atoms, and its images lie 10.7 Å apart. In that cell, at one mean-value k-point, away from Γ, VASP relaxed five starting distortions with PBEsol, in which none bound the electron, and then the likeliest of them with r²SCAN+rVV10. In r²SCAN+rVV10, at that k-point, the undistorted cell's lowest empty orbital is 54% on Al, 34% on Sb and 11% on Cs, counting only what lies within spheres about the atoms, which would miss much of it if it is s-like.", "No self-trapped electron was found. From the likeliest starting structure it spread too far to count as localised in both functionals, even when the forces that it exerts on the atoms were artificially increased. So the trapping energy is given as 0. A large polaron, wider than the cell, isn't ruled out."]}, "run_times": {"this_property": ["Our DFT code, r²SCAN single point (16 atoms, 18 k-points): 5 s on 4 vCPUs (AMD EPYC).", "Our DFT code, r²SCAN single point (16 atoms, 72 k-points): 6 s on 16 vCPUs (AMD EPYC).", "Our DFT code, r²SCAN single point with band energies, 2 runs (16 atoms, 18 k-points): 6 s (bands at 27 k-points) and 8 s (bands at 56 k-points) on 16 vCPUs (AMD EPYC).", "Our DFT code, r²SCAN DFPT Γ-point phonons, permittivity and Born charges with their ground state (16 atoms, 36 k-points, further k-points of its own for the field's response): 71 s on 16 vCPUs (AMD EPYC)."]}}